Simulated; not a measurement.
{"formula": "TbInO3", "space_group": "P6_3cm", "property": "relaxed structure and ground state", "method": {"name": "MS2", "program": "VASP 6.6.1", "in_general": "The crystal is relaxed with density functional theory in VASP, a plane-wave PAW code, using MS2, a meta-GGA functional, with spin. DFT starts from a learned potential's guess (PET-MAD or PET-OMat) where that lies near the starting structure, and from the starting structure too where the guess goes far. A few collinear magnetic orders are tried wherever a moment survives, and the relaxation keeps the starting symmetry unless such an order lowers it. All this is at 0 K, for perfectly ordered crystals, without zero-point energy, spin–orbit coupling, a Hubbard U or long-range dispersion forces. VASP gives the energies, forces and stresses, and our own optimiser moves the atoms and the cell, with the stress corrected for the finite cutoff. In our tests, runs on one structure settled in states up to 0.17 eV per atom apart, and volumes were up to 8% too small.", "caveats": ["Holding 4f in the core can leave false steps in formation energy against La and Lu, which keep it in the valence. We haven't measured them in MS2. A frozen 4f shell overstates the lanthanides' contraction. In our r²SCAN tests against measured cells, insulators' volumes were typically 2% too large with Pr or Nd and 1 to 2% too small with Dy to Tm, against 0.5% too large with Y, La or Lu.", "Tb's filled 4f level can really lie above the anions' bands, and narrow the gap greatly. Tb₂O₃'s measured optical gap is 3.8 eV (quoted by Gillen et al., arXiv:1208.0503), while in our test HSE06 gave 5.1 with that shell frozen.", "Our PAW files hold the 4f electrons of Tb in the core, as those of a trivalent ion, so its 4f moments and levels are left out unless a method treats that shell by name."]}, "notes": ["Tb is calculated as trivalent, with its 4f electrons held in the core, so their moment and levels are left out."], "structure": {"cell": {"a": 6.302, "c": 12.228}, "sites": [["Tb", "2a", 0, 0, 0], ["Tb", "4b", "1/3", "2/3", 0.0369], ["In", "6c", 0.3336, 0, 0.2707], ["O", "2a", 0, 0, 0.3035], ["O", "4b", "1/3", "2/3", 0.2407], ["O", "6c", 0.3048, 0, 0.099], ["O", "6c", 0.3637, 0, 0.4404]], "relaxed_in": "MS2", "starting_structure": "a measured one from the Crystallography Open Database", "before_relaxation": {"space_group": "P6_3cm", "cell": {"a": 6.309, "c": 12.307}, "sites": [["Tb", "2a", 0, 0, 0], ["Tb", "4b", "1/3", "2/3", 0.0321], ["In", "6c", 0.334, 0, 0.2688], ["O", "2a", 0, 0, 0.3], ["O", "4b", "1/3", "2/3", 0.246], ["O", "6c", 0.317, 0, 0.1001], ["O", "6c", 0.3654, 0, 0.4367]]}}, "values": {"volume_Å3_per_atom": 14.02, "density_g_per_cm3": 7.62, "formation_energy_eV_per_atom": -2.607, "band_gap_eV": 2.19, "least_direct_gap_eV": 2.39, "magnetic_order_without_4f_moments": "none"}, "measured": ["Measured at an unlisted temperature: a = 6.309 Å and c = 12.307 Å (Min et al., Crystals, 2023; COD 1568586). The relaxed volume is 0.9% smaller. In the measured cell, the relaxed fractional coordinates put every atom within 0.09 Å of its measured place."], "notes_on_the_results": {"notes": ["Relaxed TbInO₃: space group P6_3cm, 30 atoms in the primitive cell, 14.02 Å³ per atom, 7.62 g/cm³", "Neighbours: Tb1 and Tb2 have 7 O at 2.27 to 2.49 Å. In has 5 O at 2.08 to 2.14 Å [InO₅ trigonal bipyramid]. O1 and O2 have 3 In at 2.13 to 2.14 Å and 1 Tb at 2.40 to 2.49 Å. O3 and O4 have 1 In at 2.08 to 2.11 Å and 3 Tb at 2.27 to 2.41 Å. The shortest Tb–In distance is 3.50 Å, In–In 3.64 Å and Tb–Tb 3.64 Å.", "Formation energy: −2.607 eV per atom, from hcp Tb (space group P6_3/mmc), tetragonal In (space group I4/mmm) and O₂ molecules.", "Holding 4f in the core can leave false steps in formation energy against La and Lu, which keep it in the valence. We haven't measured them in MS2. A frozen 4f shell overstates the lanthanides' contraction. In our r²SCAN tests against measured cells, insulators' volumes were typically 2% too large with Pr or Nd and 1 to 2% too small with Dy to Tm, against 0.5% too large with Y, La or Lu. Tb's filled 4f level can really lie above the anions' bands, and narrow the gap greatly. Tb₂O₃'s measured optical gap is 3.8 eV (quoted by Gillen et al., arXiv:1208.0503), while in our test HSE06 gave 5.1 with that shell frozen.", "Magnetism: no moments survive from a start with parallel spins. Tb's 4f moment is left out, since its 4f electrons are held in the core.", "Band gap (MS2): 2.19 eV, indirect, from a point near k = (0.38, 0, 0) to Γ. The least direct gap is 2.39 eV, at Γ. Here k is in the reciprocal axes of the conventional cell."]}, "run_times": {"this_calculation": ["The learned potential PET-OMat, first guess at the structure, which DFT may not use (30 atoms): 9 s on 4 vCPUs (AMD EPYC).", "VASP, MS2 single point (30 atoms, 18 k-points, spin-polarised, light settings): 23 min on 4 vCPUs (AMD EPYC).", "VASP, MS2 single point (30 atoms, 75 k-points): 9.4 min on 16 vCPUs (AMD EPYC).", "The learned potential PET-OMat, finite-difference Hessian to precondition DFT's relaxation (30 atoms): 10 s on 4 vCPUs (AMD EPYC).", "VASP, MS2 relaxation (30 atoms, 18 k-points, 3 steps): 6.4 min on 16 vCPUs (Intel Xeon).", "VASP, MS2 single point with band energies (30 atoms, 32 k-points, bands at 53 k-points): 29 min on 16 vCPUs (AMD EPYC).", "Together these used 14 vCPU-hours."]}}